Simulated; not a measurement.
{"formula": "Pd6PtZn2", "space_group": "P4_2/mnm", "property": "orbital make-up of the electronic states", "method": {"name": "r²SCAN, with Löwdin's projections of the states", "program": "our DFT code", "known_error": "In our tests on 61 crystals, our DFT code and VASP agreed within 0.05 eV on a centre and 1 point on a share nine times in ten, but another choice of orbitals often changes a share by 10 to 60% of itself, and typically moves a centre by 0.1 eV, or by 0.3 for an early metal's d and 0.7 for a metal's p."}, "notes": ["Our DFT code projects the states on free atoms' orbitals, made orthogonal by Löwdin's method, and our own script averages over energy, so counts and shares are approximate.", "A shell's centre is the mean energy of the middle 80% of its filled states, over all its element's atoms, and its marks are the means around their 10% and 90% points. Its count includes its share of the bonds, so a formally empty shell has one too.", "In our tests against measurement (in arXiv:1505.05245 and arXiv:2007.11150), r²SCAN put the d states of Zn and Cd 1.6 to 3.2 eV too high.", "Energies are from the Fermi level, and states are counted down to −12 eV, or −17 for Zn 3d. A shell may have gaps between its marks, so its centre is a mean and needn't be a level. Weight in a distant band can pull a mark far out, and the centre too.", "Densities of states are of both spins, and are converged to about 5%, except beside narrow peaks and in dips. Those at the Fermi level are averaged over about 0.1 eV, so beside a steep edge they take in its tail.", "The rest of the states lies in shells that aren't named, such as most elements' outer s, or in no orbital, as between the atoms. Most metals' empty p shells aren't projected on, so their neighbours' counts and shares take in part of that weight.", "These states are calculated without spin–orbit coupling, which would split Pt 5d."], "caution": "The crystal's structure or ground state is in some doubt; see the notes after the results.", "structure": {"cell": {"a": 8.169, "c": 3.943}, "sites": [["Pd", "4f", 0.3352, 0.3352, 0], ["Pd", "8i", 0.0017, 0.6684, 0], ["Pt", "2a", 0, 0, 0], ["Zn", "4g", 0.333, 0.667, 0]], "relaxed_in": "r²SCAN", "starting_structure": "a calculated one from the Alexandria database"}, "values": {"filled_shells": {"Pd 4d": {"electrons_per_atom": 9.4, "centre_eV": -2.61, "lower_mark_eV": -4.7, "upper_mark_eV": -0.7}, "Pt 5d": {"electrons_per_atom": 9.2, "centre_eV": -2.88, "lower_mark_eV": -5.1, "upper_mark_eV": -0.6}, "Zn 3d": {"electrons_per_atom": 10.0, "centre_eV": -6.96, "lower_mark_eV": -7.1, "upper_mark_eV": -6.3}}, "states_at_the_fermi_level_per_eV_per_atom": 0.88, "mean_states_per_eV_per_atom_in_ranges_from_the_fermi_level": {"−1.5 to 0 eV": 1.41, "−0.3 to 0 eV": 1.08, "0 to 0.3 eV": 0.48, "0 to 1.5 eV": 0.35}, "shares_at_the_fermi_level_percent": {"Pd 4d": 76, "Pt 5d": 16, "the rest": 8}, "states_at_the_fermi_level_per_eV_per_atom_of_its_element": {"Pd 4d": 1.0, "Pt 5d": 1.28, "Zn 3d": 0.007}}, "ground_state": {"method": "r²SCAN", "program": "our DFT code", "energy_above_hull_meV_per_atom": 18, "magnetic_order": "ferromagnetic", "kind_of_order_is_decided_in_this_method": false}, "notes_on_the_results": {"notes": ["Within 1.5 eV of the Fermi level the density of states, per eV and atom and averaged over about 0.1 eV, is highest (1.81) at −1.15 eV. Within 1.5 eV of the Fermi level it is lowest (0.27) at +0.35 eV.", "The remaining notes are on the crystal's structure and ground state.", "The magnetic order is undecided, since the lowest states are too close to rank with confidence. DFT often gives a metal weak moments that the real one lacks, so this one's may not be real."]}, "run_times": {"this_property": ["Our DFT code, r²SCAN single point with density of states (18 atoms, 225 k-points, 1,088-point k-mesh for the density of states, spin-polarised): 56 s on 16 vCPUs (AMD EPYC)."]}}